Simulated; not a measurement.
{"fragment": "CH4", "formula": "CH4", "face": "NiSi(010)", "about": "Part of a network of reactions for the thermal atomic layer deposition of NiSi on itself. The slab was cut from the crystal at rev-vdW-DF2's lattice (a = 5.156, b = 3.364, c = 5.600 Å), and is 6.7 Å thick, with its lowest 40% of atoms held and Ni and Si outermost. In rev-vdW-DF2 its surface energy is 16% above that of the lowest face that was tried, (111), at chemical potentials midway between those of the film's equilibria with its two neighbouring solids. In rev-vdW-DF2's tests of this slab with Cl, CO and an adatom, a finer k-mesh than the energies' moved an energy of adsorption by up to 0.01 eV (0.9%), a wider cell (where the site was the same) by 0.05 eV (3.9%), and more held layers by 0.03 eV (2.3%), where the percentages are of those energies' mean size. Large adsorbates in the wide cell also shift the top atoms sideways, by up to 0.5 Å, which those tests don't cover. ", "method": "Plane-wave PAW DFT. rev-vdW-DF2 made the structures and vibrations, from starts that learned potentials proposed, and r²SCAN+rVV10, optB88-vdW and RPBE are single points on those structures. optB88-vdW is close kin to rev-vdW-DF2, so their agreement shows little, and RPBE has no dispersion, so it binds large fragments too weakly. A star marks what is adsorbed. Each fragment is alone in its cell on a clean face, where a film that grows is crowded and rough. Energies are electronic, with no zero-point energy unless they say so. The slab is Ni40Si40, with its lowest 32 atoms held, in a cell of 1.16 nm² by 25 Å, with a dipole correction. Its k-mesh is 2×2 shifted for structures and 3×3 shifted for energies, which are extrapolated from a Gaussian smearing of 0.2 eV. Each energy had a search for lower electronic states. rev-vdW-DF2's also tested for a magnet, and the other methods have spin only where it found one. Free molecules and solids were relaxed in rev-vdW-DF2 too, in cells and meshes of their own, and each method has one cutoff for them and the slab. Atoms count as bonded within 1.22 times the sum of their covalent radii plus 0.1 Å, and hollows of different stacking aren't told apart. Wavenumbers are with the slab held still, so by the reduced mass the stretch of a bond to one of its atoms is too low, by up to about half where that atom is much the lighter.", "search": "The learned potential PET-MAD relaxed 32 starts, which were made by docking it at random sites. It then tried 16 changes to the lowest. Another learned potential relaxed 96 more starts. DFT relaxed 5 of the proposed structures.", "known_errors": ["Against 9 binding energies of H, O and small molecules on Ru, Rh and Ir, derived from measurements, the mean absolute error was 0.33 eV (29% of the mean size) in rev-vdW-DF2, 0.49 (43%) in r²SCAN+rVV10, 0.33 (29%) in optB88-vdW and 0.29 (25%) in RPBE. In rev-vdW-DF2, all of them were too strong. RPBE's error is mostly that of NH₃ and two alkanes, which it binds too weakly or not at all. In rev-vdW-DF2, 7 differences between them of over 0.2 eV (0.61 on average) were 25% off, and 100% had the right sign. So rev-vdW-DF2 missed our pass mark (0.2 eV and 25%, with differences under 50% off and 85% right in sign). Trends between faces are barely tested. No measured case had a halogen, a precursor or a large ligand, or was on Mo or a compound.", "A random 75 early fragments were searched again, about three times as hard and from another seed. In rev-vdW-DF2 that found a state over 0.1 eV lower (3% of a mean formation energy) in 6 of them, by at most 0.8 eV. The larger ones among them had had about 50 to 65 starts on PET-MAD, where later ones have 112."], "adsorption_energy_eV": {"reaction": "CH4(g) → CH4*", "rev-vdW-DF2": -0.12, "r²SCAN+rVV10": -0.15, "optB88-vdW": -0.16, "RPBE": 0.08, "range": "0.24 eV, 188% of their mean size (0.04 eV without RPBE)", "signs": "differ, but only by RPBE's"}, "desorption": {"about": "Whole, by detailed balance with an ideal gas, assuming that every collision sticks with no barrier, on 15 sites a nm². It may react sooner. The adsorbate's atoms vibrate harmonically on a rigid slab, with imaginary modes and those under 50 cm⁻¹ raised to that, which understates the entropy of what is loosely bound.", "°C": [200, 300, 400], "rev-vdW-DF2_zero_point_change_on_adsorbing_eV": 0.02, "free_energy_of_adsorption_at_10_Pa_eV": {"rev-vdW-DF2": [0.67, 0.82, 0.97], "r²SCAN+rVV10": [0.65, 0.8, 0.95], "optB88-vdW": [0.63, 0.78, 0.93]}, "log10_rate_constant_per_s": {"rev-vdW-DF2": [11.4, 11.5, 11.5], "r²SCAN+rVV10": [11.2, 11.3, 11.3], "optB88-vdW": [11.1, 11.2, 11.2], "range": [0.3, 0.3, 0.3]}, "unbound_at_this_structure_or_too_weakly_bound_for_a_rate_in": ["RPBE"]}, "in_rev-vdW-DF2": {"bonded": "no bond to the slab", "bonds_to_the_slab_Å": "none, and the nearest contact is 2.95 Å", "own_bonds_Å": {"C1–H2": 1.1, "C1–H3": 1.1, "C1–H4": 1.1, "C1–H5": 1.1}, "bader_charge_e": -0.02, "bader_charges_e": {"C1": -0.01, "H2": -0.0, "H3": -0.01, "H4": -0.01, "H5": 0.0}, "work_function_eV": {"clean": 5.01, "with_it": 4.96}, "largest_move_of_a_slab_atom_Å": 0.02, "wavenumbers_cm-1": "27i 28 62 64 83 90 1280 1285 1287 1498 1500 2932 3031 3046 3056", "structure_Å": "C1 0.00 0.00 3.40; H2 -0.27 1.04 3.19; H3 -0.66 -0.67 2.83; H4 1.04 -0.18 3.11; H5 -0.12 -0.20 4.47"}, "run_times": ["a search for a fragment's poses with the learned potential PET-MAD (85 atoms): 96 s on 16 vCPUs (Intel Xeon).", "relaxations with a learned potential, and not DFT (85 atoms): 8 s on one shared H100.", "rev-vdW-DF2 relaxation of a slab, 6 runs (80 to 85 atoms): 40 to 405 s each on 16 vCPUs (AMD EPYC, Intel Xeon).", "rev-vdW-DF2 single point on a slab, with a search for lower electronic states, 3 runs (80 to 85 atoms): 38 to 545 s each on 16 vCPUs (AMD EPYC, Intel Xeon).", "r²SCAN+rVV10 single point on a slab, with a search for lower electronic states, 2 runs (80 to 85 atoms): 188 to 477 s each on 16 vCPUs (Intel Xeon).", "optB88-vdW single point on a slab, with a search for lower electronic states, 2 runs (80 to 85 atoms): 35 to 61 s each on 16 vCPUs (AMD EPYC).", "RPBE single point on a slab, with a search for lower electronic states, 2 runs (80 to 85 atoms): 28 to 133 s each on 16 vCPUs (AMD EPYC, Intel Xeon).", "rev-vdW-DF2 force constants of an adsorbate by finite differences in the DFT code (85 atoms): 589 s on 16 vCPUs (Intel Xeon)."]}